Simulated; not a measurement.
{"formula": "LiBaF3", "space_group": "Pm-3m", "property": "large polarons", "method": {"name": "r²SCAN, by Fröhlich's model and Feynman's solution of it, from the band masses, the Born charges and the vibrations at Γ", "program": "dft", "known_error": "In our tests on six simple semiconductors and halides, the electrons' coupling lay within 20% of the value that follows from measurements in five (listed by Devreese, arXiv:cond-mat/0004497) and was half of it in CuCl (whose measured phonon we took from memory), and holes, edges of d or f bands and compounds of Pb, Bi or Po weren't tested."}, "notes": ["Masses are in electron masses, at the polar phonons' energy from each band edge, and α is the Fröhlich coupling. The model leaves out short-range forces, which can trap a carrier whatever its α.", "The remaining notes are on the crystal's structure and ground state.", "The gap of a halide in r²SCAN is typically 25 to 35% too narrow, by our tests."], "caution": "Some of these results are doubtful; see the notes after them.", "values": {"electron_frohlich_coupling": 4.3, "electron_polaron_binding_meV": 217, "electron_polaron_mass_m_e": 1.7, "hole_frohlich_coupling": 11.3, "hole_polaron_binding_meV": null, "hole_polaron_mass_m_e": null, "mean_longitudinal_polar_phonon_meV": 47}, "structure": {"cell": {"a": 3.982}, "sites": [["Li", "1a", 0, 0, 0], ["Ba", "1b", 0.5, 0.5, 0.5], ["F", "3d", 0.5, 0, 0]], "relaxed_in": "r²SCAN", "starting_structure": "a calculated one from the Materials Project"}, "ground_state": {"method": "r²SCAN", "program": "dft", "energy_above_hull_meV_per_atom": 0, "magnetic_order": "none"}, "notes_on_the_results": {"notes": ["ε∞ is 2.50 and ε₀ is 13.0, and 1/ε∞ − 1/ε₀, as a mean over directions, is 0.323. The longitudinal polar modes that screen most lie between 29 and 62 meV.", "Electrons, at Γ: the conductivity mass is 0.60, and α uses ⟨√m⟩² = 0.60, over 2 bands. Summed over the polar modes, α is 4.30, and with a mean phonon of 47 meV the length √(ħ/2mω) is 11.6 Å. The polaron is bound by 217 meV, and its mass is 1.7. The bands' mixing, which is left out, would make the polaron heavier.", "Holes, at Γ: the conductivity mass is 3.5, and α uses ⟨√m⟩² = 4.1, over 3 bands. Summed over the polar modes, α is 11.32, and with a mean phonon of 47 meV the length √(ħ/2mω) is 4.4 Å. The polaron is bound by 778 meV, and its mass is 1500. With the band's anisotropy, the coupling is taken to add to the polaron's mass as α = 13.07 would in a round band. The bands' mixing, which is left out, would make the polaron heavier. By direction and band, the masses run from about 0.73 to 26 or more, so one mass stands for them only roughly. The polaron's binding and mass count as no value, since so strongly coupled a carrier may well trap itself and hop, which a large polaron's model doesn't describe."]}, "run_times": {"this_property": ["r²SCAN DFPT Γ-point phonons, permittivity and Born charges with their ground state (5 atoms, 128 k-points, further k-points of its own for the field's response): 8 s on 4 vCPUs (AMD EPYC).", "r²SCAN single point with band energies, 2 runs (5 atoms, 128 k-points): 4 s (bands at 2 k-points) and 5 s (bands at 49 k-points) on 4 vCPUs (AMD EPYC).", "Together these used 68 vCPU-seconds."]}}